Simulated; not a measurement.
{"formula": "Mn2TiS4", "space_group": "Imma", "property": "lattice thermal conductivity", "of": {"temperature_K": 600}, "method": {"name": "the phonons' Boltzmann equation with three-phonon, four-phonon and isotope scattering but none by electrons or spins, and wave-like tunnelling between branches, on forces from r²SCAN", "program": "The DFT code, phono3py 4.13 and FourPhonon 1.3, with our own scripts for the force constants", "known_error": "In our tests near 300 K, some in PBEsol, crystals that were too anharmonic for this method or had imaginary modes came out at 0.3 to 4 times the measured value."}, "notes": ["The crystal is taken as perfectly ordered, and any mixing of its elements on one kind of site, as in a solid solution, would usually lower the conductivity, and greatly if their masses differ widely.", "An element's sites are numbered in the order in which the structure lists them.", "The supercells' electrons are smeared by 0.2 eV, which weakens any anomaly that comes from the Fermi surface.", "Wavevectors q are in the reciprocal axes of the conventional cell.", "The remaining notes are on the crystal's structure and ground state.", "Without a U, r²SCAN can turn an insulating sulfide or selenide with moments into a metal, as r²SCAN did GaV₄S₈ in our tests, though most such metals had no gap in HSE06 either.", "r²SCAN can give a metal moments that are too large, or that the real one lacks, and can choose the wrong order."], "caution": "Some of these results are doubtful; see the notes after them.", "structure": {"cell": {"a": 7.146, "b": 7.213, "c": 10.526}, "sites": [["Mn", "4a", 0, 0, 0], ["Mn", "4e", 0, 0.25, 0.6155], ["Ti", "4c", 0.25, 0.25, 0.25], ["S", "8h", 0, 0.0156, 0.248], ["S", "8i", 0.2353, 0.25, 0.018]], "relaxed_in": "r²SCAN", "starting_structure": "a calculated one from the Alexandria database"}, "values": {"conductivity_W_per_m_K": null}, "ground_state": {"method": "r²SCAN", "program": "dft", "energy_above_hull_meV_per_atom": 37, "magnetic_order": "ferrimagnetic"}, "notes_on_the_results": {"notes": ["The conductivity isn't settled, since in displacements as large as thermal motion's at 600 K the cubic forces are 30.8% of the harmonic ones, and we trust force constants of the lattice at rest only up to 30%. The fitted force constants give no imaginary phonon.", "Its phonons' widths are on average 10.2% of their frequencies, where we trust this perturbation theory only up to 8%. The solution itself came to 1.55 W/(m K), as a mean over directions. That and the figures below may be far off, and count as no values. In our tests, crystals that were too anharmonic mostly came out at 0.4 to 0.9 times their measured conductivities, but CuI at 4 times. The force constants were fitted to the forces in 100 randomly displaced supercells, without the long-range forces of Born charges, which need a gap.", "By direction, the solution came to 1.69 W/(m K) along a, 1.50 along b and 1.47 along c.", "The forces are those of the ferrimagnetic state that was calculated, at 0 K. Heat that the spins carry is left out, and so is their scattering of phonons. That scattering would lower the lattice's part, above all where the spins are disordered. In r²SCAN the crystal has no gap, or one of under 0.1 eV. Heat that electrons carry, which is most of a good metal's, is left out, and so is their scattering of phonons. In our test, InAs, InSb and black phosphorus, whose calculated gaps are under 0.1 eV, came within 13% of their measured conductivities. Cu, TiC and θ-TaN came within 15% of the lattice's part in published calculations that have that scattering, but W was 4 times as high. Al was about 2 to 3.5 times as high as published even without it. TiN, HfN, TaC and NbC, which were checked for their high values, were 4 to 9 times as high as published lattice parts.", "The heat capacity is 2.09 MJ/(m³ K). In displacements as large as classical thermal motion's, the cubic forces are 31% of the harmonic ones. The strongest bonds set that figure, which says little of a loosely held atom. Over all the modes, most of which carry little heat, the phonons' widths are on average 10.2% of their frequencies. Four-phonon collisions make 15% of the scattering of those that carry the heat.", "Half of the heat is carried by phonons below 41 cm⁻¹, and nine tenths below 121, in a spectrum that reaches 376 and whose widest gap runs from 285 to 304. Half is carried by free paths of over 23 nm, in modes that hold 0.34% of the heat capacity. Half is carried by phonons that are faster than 2.9 km/s, and half by those that live longer than 5.6 ps. These medians follow whichever modes still carry the heat, so more scattering can raise them.", "By frequency, in steps of 20 cm⁻¹ from zero, the shares of the heat are 5, 42, 26, 10, 2, 4, 3, 2 and 1%, with 5% above 180. By branch, counted from the lowest at each wavevector, the first 6 carry 23, 34, 27, 1, 0 and 1%, and the other 36 together 15%.", "These are the 8 modes with the largest shares of the heat on this mesh of 490 wavevectors, each with its number of equivalent wavevectors, its frequency, speed and lifetime, and their joint share: branch 3 at q = (0, 1/7, 0), ×2, 36 cm⁻¹, 5.4 km/s, 21 ps, 6.2%; branch 3 at q = (1/7, 0, 0), ×2, 38 cm⁻¹, 5.5 km/s, 11 ps, 3.6%; branch 2 at q = (0, 0, 1/5), ×2, 20 cm⁻¹, 3.1 km/s, 37 ps, 3.5%; branch 1 at q = (0, 0, 1/5), ×2, 20 cm⁻¹, 3.0 km/s, 34 ps, 3.0%; branch 3 at q = (1/7, 1/7, 0), ×4, 47 cm⁻¹, 4.9 km/s, 7.0 ps, 3.0%; branch 3 at q = (0, 1/7, 1/5), ×4, 52 cm⁻¹, 5.5 km/s, 5.6 ps, 2.9%; branch 2 at q = (1/7, 1/7, 1/5), ×8, 35 cm⁻¹, 2.9 km/s, 11 ps, 2.9%; branch 2 at q = (1/7, 0, 0), ×2, 22 cm⁻¹, 3.2 km/s, 26 ps, 2.8%. The modes nearest Γ also stand for the longer waves that the mesh misses, so their shares, and those of the lowest frequencies, depend on the mesh.", "It would be 13% higher without four-phonon scattering, the same with one isotope of each element, and the same by relaxation times. Tunnelling between modes gives 27% of it, or 0.42 W/(m K), which is left out of the shares of the heat above. Our own correction for the longest sound waves, which phono3py's mesh samples poorly, gives 14% of the conductivity. In grains of 100 nm, whose walls scatter every phonon, it is 1.27 W/(m K), or 82% as much. That includes 0.42 W/(m K) of tunnelling, which was calculated again with the walls' scattering added to the modes' widths. Of the heat in those grains, tunnelling aside, half is carried below 50 cm⁻¹ and nine tenths below 144, and the lowest three branches carry 78%. With tunnelling, the conductivity within such a grain is 1.45 W/(m K) along a, 1.19 along b and 1.17 along c. Tunnelling isn't calculated again for the mean values without four-phonon scattering and with one isotope of each element, but is held at 0.42 W/(m K).", "By the fitted force constants, the lowest optical mode at Γ is 79 cm⁻¹, moving the atoms mostly along c, with 79% of its kinetic energy on Mn (68% on Mn1 and 10% on Mn2) and 18% on S (18% on S1); and the lowest mode of the waves that double the cell, at q = (0, 1/2, 1/2), is 49 cm⁻¹, moving the atoms mostly along a, with 43% of its kinetic energy on S (27% on S1 and 16% on S2), 31% on Ti and 27% on Mn (14% on Mn1 and 13% on Mn2). A mode can be low because its atoms are heavy, so these shares needn't show which atom is held most loosely.", "At 600 K its phonons are strongly damped. Heat then also shifts their frequencies, which is left out, and can change the value by a third or more.", "A separate calculation of its harmonic spectrum, by frozen waves, found no imaginary mode at its own wavevectors."]}, "run_times": {"this_property": ["Drawing of randomly displaced supercells: 2 s on 4 vCPUs (AMD EPYC).", "r²SCAN single point, 104 runs (spin-polarised): from 43 s (42 atoms, 24 k-points) to 7.0 min (70 atoms, 24 k-points) on 16 vCPUs (Intel Xeon), summing to 3.1 h.", "phono3py and FourPhonon, phonon Boltzmann transport with three-phonon scattering and randomly sampled four-phonon processes, after a fit of force constants to given forces (14 atoms, 490 three-phonon q-points): 3.1 min on 16 vCPUs (Intel Xeon).", "Together these used 51 vCPU-hours."]}}